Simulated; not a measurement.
{"formula": "Ca3CuGa3", "space_group": "C2/m", "property": "Bader charges", "method": {"name": "r²SCAN, with Bader's analysis of the density", "program": "our DFT code", "known_error": "In our tests on over 100 crystals, our DFT code's and VASP's mean charges of an element differed by 0.01 e in the median, and by about 0.3 e at most, in perchlorates, where our DFT code's match a calculation with all the electrons."}, "notes": ["Sites are numbered by element in the order of the structure's list, and are given only where an element's atoms differ by 0.05 e or more.", "A Bader charge is not an oxidation state: in a salt it's usually smaller, and in an alloy it also counts how the atoms share the space.", "Our own script averages the atoms' charges, and gives any maximum of the density on a bond between two like atoms of a non-metal or metalloid to those atoms.", "Electrons between the atoms, as in an electride, count as an atom's unless the density has a maximum there."], "values": {"mean_charges_e": {"Ca": 1.34, "Cu": -0.74, "Ga": -1.1}, "charges_of_unlike_sites_e": {"Ga1": -0.59, "Ga2": -1.39, "Ga3": -1.3}, "mean_basin_volumes_Å3": {"Ca": 15.5, "Cu": 21.5, "Ga": 31.7}}, "structure": {"cell": {"a": 10.844, "b": 4.42, "c": 14.583, "beta": 110.92}, "sites": [["Ca", "4i", 0.0292, 0, 0.385], ["Ca", "4i", 0.1057, 0, 0.923], ["Ca", "4i", 0.2503, 0, 0.2305], ["Cu", "4i", 0.2556, 0, 0.5998], ["Ga", "4i", 0.3482, 0, 0.4569], ["Ga", "4i", 0.3974, 0, 0.9211], ["Ga", "4i", 0.4484, 0, 0.7607]], "relaxed_in": "r²SCAN", "starting_structure": "a calculated one from the Alexandria database"}, "ground_state": {"method": "r²SCAN", "program": "our DFT code", "energy_above_hull_meV_per_atom": 20, "magnetic_order": "none"}, "run_times": {"this_property": ["Our DFT code, r²SCAN single point with Bader charges (14 atoms, 288 k-points): 23 s on 16 vCPUs (AMD EPYC)."]}}